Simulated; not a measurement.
{"formula": "La2Te4O11", "space_group": "C2/c", "property": "large polarons", "method": {"name": "r²SCAN, by Fröhlich's model and Feynman's solution of it, from the band masses, the Born charges and the vibrations at Γ", "program": "dft", "known_error": "In our tests on six simple semiconductors and halides, the electrons' coupling lay within 20% of the value that follows from measurements in five (listed by Devreese, arXiv:cond-mat/0004497) and was half of it in CuCl (whose measured phonon we took from memory), and holes, edges of d or f bands and compounds of Pb, Bi or Po weren't tested."}, "notes": ["Spin–orbit coupling is left out. Where an edge is made of the levels of Te, other than s levels, it can change that carrier's mass severalfold, and the other values change with the mass.", "Masses are in electron masses, at the polar phonons' energy from each band edge, and α is the Fröhlich coupling. The model leaves out short-range forces, which can trap a carrier whatever its α.", "Here k is in the reciprocal vectors of the cell that is given.", "The remaining notes are on the crystal's structure and ground state.", "The gap in r²SCAN is typically 20 to 30% too narrow, by our tests."], "values": {"electron_frohlich_coupling": 4.47, "electron_polaron_binding_meV": 219, "electron_polaron_mass_m_e": 7.6, "hole_frohlich_coupling": 4.63, "hole_polaron_binding_meV": 229, "hole_polaron_mass_m_e": 7.2, "mean_longitudinal_polar_phonon_meV": 46}, "structure": {"cell": {"a": 12.864, "b": 5.318, "c": 16.556, "beta": 105.32}, "sites": [["La", "8f", 0.1184, 0.2453, 0.038], ["Te", "8f", 0.1177, 0.2278, 0.7019], ["Te", "8f", 0.1324, 0.2203, 0.3723], ["O", "4e", 0, 0.651, 0.25], ["O", "8f", 0.0261, 0.0968, 0.6026], ["O", "8f", 0.075, 0.3754, 0.4527], ["O", "8f", 0.1443, 0.4508, 0.1717], ["O", "8f", 0.2066, 0.0389, 0.9411], ["O", "8f", 0.2513, 0.4281, 0.3722]], "relaxed_in": "r²SCAN", "starting_structure": "a measured one from the Crystallography Open Database"}, "ground_state": {"method": "r²SCAN", "program": "dft", "energy_above_hull_meV_per_atom": 0, "magnetic_order": "none"}, "notes_on_the_results": {"notes": ["ε∞ is 4.24 and ε₀ is 21.0, and 1/ε∞ − 1/ε₀, as a mean over directions, is 0.180. The longitudinal polar modes that screen most lie between 20 and 98 meV. One mean stands for them only roughly.", "Electrons, at a point near k = (1, 0.4, 0): the conductivity mass is 2.1, and α uses ⟨√m⟩² = 1.9. Summed over the polar modes, α is 4.47, and with a mean phonon of 46 meV the length √(ħ/2mω) is 6.7 Å. The polaron is bound by 219 meV, and its mass is 7.6. With the band's anisotropy, the coupling adds to the polaron's mass, to first order, as α = 5.26 would in a round band. By direction and band, the masses run from about 0.88 to 3.6 or more, so one mass stands for them only roughly. At 0.34 Å⁻¹ from this edge the band is still within 0.04 eV of it, where even the heaviest fitted mass would put it 0.12 eV away. So the band is flatter along that way than the model takes it to be, or has another valley there, and these carriers' values are rough.", "Holes, at Γ: the conductivity mass is 1.9, and α uses ⟨√m⟩² = 2.0. Summed over the polar modes, α is 4.63, and with a mean phonon of 46 meV the length √(ħ/2mω) is 6.4 Å. The polaron is bound by 229 meV, and its mass is 7.2. With the band's anisotropy, the coupling adds to the polaron's mass, to first order, as α = 5.35 would in a round band. By direction and band, the masses run from about 0.96 to 4.2 or more, so one mass stands for them only roughly.", "Each band within 0.12 eV of an edge is calculated out to 0.4 Å⁻¹ from it, and interpolated smoothly between the calculated directions. The conductivity mass is from the carriers' mean squared speed in those bands, by Boltzmann's weights. Their kT is set to two fifths of the phonons' energy, so that a parabolic band's current would be carried at that energy.", "For the coupling and the range of masses, a band is taken as a parabola in each direction, which understates α and the polaron's mass where it flattens further out. Where it doesn't reach the phonons' energy, the parabola is fitted where it comes nearest to that, and is rough. In the coupling, a split-off band counts by its Boltzmann factor at 300 K, or is left out if it's over 0.04 eV away and flat in some direction. A polaron's mass is the conductivity mass times the factor that Feynman's whole solution gives for the ellipsoid that best fits its band."]}, "run_times": {"this_property": ["r²SCAN DFPT Γ-point phonons, permittivity and Born charges with their ground state (34 atoms, 25 k-points, further k-points of its own for the field's response): 2.6 min on 16 vCPUs (AMD EPYC).", "r²SCAN single point with band energies, 5 runs (34 atoms, 25 k-points): from 10 s (bands at 1 k-point) to 72 s (bands at 196 k-points) on 16 vCPUs, summing to 2.6 min.", "Together these used 84 vCPU-minutes."]}}